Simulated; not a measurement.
{"formula": "Sr3Ge2B6O16", "space_group": "P-1", "property": "point defect", "of": {"defect": "Al on Ge's site"}, "method": {"name": "HSE06 supercell at one k-point, with the atoms held where r²SCAN left them after a search in PBEsol, and corrected for its size", "program": "VASP 6.6.1, with our DFT code for the band gap and the permittivities, and pydefect 0.10.1 for the correction", "known_error": "Only two deep acceptors' levels were checked, which were 0.06 and 0.13 eV deeper than measured; it binds localised holes less deeply than our study in r²SCAN, by up to 2 eV in the widest gaps."}, "notes": ["Charges from +1 to −1 were calculated, in a supercell of 108 atoms whose images lie 10.2 Å apart. There, at one mean-value k-point, away from Γ, VASP relaxed eleven defect structures with PBEsol, and then, with r²SCAN, the best at each charge that the defect held. A relaxation stops, often at its first step in the second functional, once it is predicted to gain under 4 meV more in the first or 8 meV in the second, and that gain is counted. One that runs out of steps may have up to 50 meV left. The size correction (after Kumagai and Oba) uses a static permittivity of 7.4 to 9.2 by axis.", "Only the nearest neighbours are listed, so longer bonds may be left out.", "The remaining notes are on the crystal's structure and ground state.", "The gap in r²SCAN is typically 20 to 30% too narrow, by our tests."], "caution": "Some of these results are doubtful; see the notes after them.", "values": {"host_band_gap_eV": 6.61, "stable_charges": [0, -1], "further_charges_may_be_stable": true, "transition_levels": [{"charges": "0/-1", "above_valence_band_eV": 0.78, "below_conduction_band_eV": 5.82}]}, "structure": {"cell": {"a": 5.005, "b": 7.343, "c": 8.483, "alpha": 76.49, "beta": 77.2, "gamma": 89.74}, "sites": [["Sr", "1a", 0, 0, 0], ["Sr", "2i", 0.0967, 0.593, 0.7575], ["Ge", "2i", 0.2991, 0.1856, 0.553], ["B", "2i", 0.2707, 0.7422, 0.3042], ["B", "2i", 0.46, 0.3117, 0.9606], ["B", "2i", 0.4611, 0.0903, 0.2409], ["O", "2i", 0.0293, 0.3074, 0.6406], ["O", "2i", 0.1869, 0.3216, 0.9883], ["O", "2i", 0.266, 0.1827, 0.3535], ["O", "2i", 0.2935, 0.9639, 0.6885], ["O", "2i", 0.3312, 0.9347, 0.2043], ["O", "2i", 0.3748, 0.6112, 0.1974], ["O", "2i", 0.3871, 0.704, 0.454], ["O", "2i", 0.409, 0.7719, 0.9147]], "relaxed_in": "r²SCAN", "starting_structure": "a measured one from the Crystallography Open Database"}, "ground_state": {"method": "r²SCAN", "program": "our DFT code", "energy_above_hull_meV_per_atom": 0, "magnetic_order": "none"}, "notes_on_the_results": {"notes": ["VASP then ran HSE06 on two of the defect's structures and on the perfect cell, with the atoms held. Those are the states that were stable in r²SCAN or might become so, and the hybrid hasn't tested any other charge. The valence-band top is the perfect cell's highest level, moved by r²SCAN's step from its k-point to the true top, and the gap of 6.6 eV is HSE06's by our DFT code.", "As the Fermi level rises through the gap, the defect's charge goes from 0 to −1. (0/−1) lies 0.78 eV above the valence-band top and 5.82 eV below the conduction-band bottom. No positive state was found to be stable in the gap (but no starting structure put a second hole into the first one's distortion).", "Counting from the valence-band top, the study from r²SCAN's energies, in the same gap, has (0/−1) at 1.67 eV. That study's energy at a charge of 0 isn't plain r²SCAN's, whose self-interaction tends to spread a carrier. The trapped hole's energy is taken from its orbital, as calculated in the same structure without that carrier.", "At a charge of −1, it has 4 O at 1.75 Å, where Ge had 4 O at 1.75 Å. At a charge of 0, with one unpaired electron and 70% of the atoms' spin on one O, it has 4 O at 1.71 to 1.86 Å, where Ge had 4 O at 1.75 Å.", "With self-interaction taken out, the study in r²SCAN traps a hole 1.67 eV from the valence-band top, at a charge of 0. Methods can differ by half an eV or more on such a carrier, even on one structure.", "HSE06 often makes so wide a gap too narrow, by a few tenths of an eV or, in the widest, by over 2 eV, so levels may lie further from one edge or both than is given, and one just inside the true gap may be missed."]}, "run_times": {"this_property": ["Our DFT code, r²SCAN single point (27 atoms, 36 k-points): 20 s on 4 vCPUs (Intel Xeon).", "Our DFT code, HSE06 single point with band energies (27 atoms, 24 k-points, bands at 1 k-point): 2.9 min on 16 vCPUs (Intel Xeon).", "Our DFT code, r²SCAN single point with band energies (27 atoms, 72 k-points, bands at 4 k-points): 16 s on 16 vCPUs (Intel Xeon).", "Our DFT code, r²SCAN DFPT Γ-point phonons, permittivity and Born charges with their ground state (27 atoms, 36 k-points, further k-points of its own for the field's response): 73 s on 16 vCPUs (AMD EPYC).", "pydefect, finite-size charge corrections, 20 runs: 2 to 8 s each on 4 vCPUs, summing to 67 s.", "Its runs, timed or not, include those on the perfect crystal, and the semilocal search for the defect's structures."]}}